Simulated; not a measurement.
{"formula": "BaMgWF7", "space_group": "P2_1/c", "property": "effective masses", "method": {"name": "r²SCAN+U without spin–orbit coupling or phonons, as the bare bands' conductivity masses, averaged over each edge's carriers at 300 K", "program": "The DFT code and BoltzTraP2 26.3.1"}, "notes": ["A carrier's mass is the harmonic mean over directions.", "The distance to the next band is the least at one k-point, among the states within 0.1 eV of the edge.", "Spin–orbit coupling on its heavy atoms can change the masses markedly.", "The moments are held in their order, which a real crystal may have lost at 300 K. Another order, even of nearly the same energy, can halve or double a heavy mass.", "Values are capped at 50 mₑ. A heavier mass is only rough, and the interpolation's noise can make it far too light.", "These masses can depend strongly on the U, and with the same U two codes differed by a quarter in one of our tests. Real carriers in such a crystal may hop as small polarons, which are left out.", "Coordinates of k are in the reciprocal axes of the conventional cell.", "The remaining notes are on the crystal's structure and ground state.", "The gap in r²SCAN+U may be too narrow, but a U on Mo or W can also open a gap in a crystal that is really a metal.", "The magnetic orders were compared without spin–orbit coupling, which is strong on W, and can change which is lowest.", "r²SCAN+U can choose the wrong magnetic order, or give one to a crystal that really has none."], "caution": "Some of these results are doubtful; see the notes after them.", "values": {"electron_mass_mₑ": 0.55, "electron_masses_by_direction_mₑ": {"at 11° from a": 0.52, "along b": 0.54, "at 11° from the normal to the ab plane": 0.58}, "electron_density_of_states_mass_mₑ": 0.54, "effective_density_of_conduction_states_at_300_K_per_cm3": 9.9e+18, "conduction_bottom_at": "Γ", "distance_to_the_next_conduction_band_of_its_spin_eV": 0.79, "hole_mass_mₑ": "over 50", "hole_masses_by_direction_mₑ": {"along b": "over 50", "at 10° from a": "over 50", "at 10° from the normal to the ab plane": "over 50"}, "hole_density_of_states_mass_mₑ": 36, "effective_density_of_valence_states_at_300_K_per_cm3": 5.5e+21, "valence_top_at": "zone-boundary point k = (0.5, 0, −0.5)", "distance_to_the_next_valence_band_of_its_spin_eV": 0.0}, "structure": {"cell": {"a": 5.593, "b": 10.131, "c": 9.777, "beta": 92.45}, "sites": [["Ba", "4e", 0.2361, 0.1729, 0.0042], ["Mg", "4e", 0.1844, 0.6098, 0.8084], ["W", "4e", 0.3052, 0.6107, 0.1822], ["F", "4e", 0.0099, 0.7184, 0.2467], ["F", "4e", 0.1002, 0.5397, 0.6316], ["F", "4e", 0.1308, 0.0623, 0.6226], ["F", "4e", 0.2391, 0.6989, 0.9898], ["F", "4e", 0.3683, 0.0408, 0.3762], ["F", "4e", 0.3953, 0.5408, 0.3737], ["F", "4e", 0.4711, 0.7139, 0.7455]], "relaxed_in": "r²SCAN+U (U = 3 eV on W)", "starting_structure": "a calculated one from the Alexandria database"}, "ground_state": {"method": "r²SCAN+U", "program": "dft", "energy_above_hull_meV_per_atom": 42, "magnetic_order": "antiferromagnetic", "kind_of_order_is_decided_in_this_method": false}, "notes_on_the_results": {"notes": ["The valence band comes within 0.02 eV of its top at Γ too.", "Holes, whose edge lies at the zone-boundary point k = (0.5, 0, −0.5): 260 mₑ along b, 3000 at 10° from a and 7000 at 10° from the normal to the ab plane, with a harmonic mean of 690. Their band comes within 0.02 eV of that edge at Γ, where the gap counts as direct. Their density-of-states mass, with all bands and valleys, is 36.1 mₑ. At the edge's own wavevector, the next band of its spin lies 0.02 eV lower. Among the states within 0.1 eV of the edge, that vertical distance falls to zero.", "The remaining notes are on the crystal's structure and ground state.", "The lowest calculated mixture of competing phases rests on the fitted energy of W, with which that metal's compounds are usually off by 0.1 eV for each of its atoms, and seldom by over 0.3. Alloys and other metal-rich compounds of W are left out in r²SCAN+U, and one of them might lower the mixture.", "The magnetic order is undecided, since the lowest states are too close to rank with confidence.", "The gap depends on the order: in r²SCAN+U and on the same k-points, another state, with a net moment of 1.5 μB per formula unit, has a gap that is 0.16 eV narrower.", "The ground state's band edges weren't searched for again with spin–orbit coupling, so its gap with that may be too wide."], "on_the_method": {"known_error": "We have no test on magnets or on bands as narrow as its holes', whose masses depend strongly on the functional and the U, and whose real carriers often hop as small polarons."}}, "run_times": {"this_property": ["r²SCAN+U single point with band energies, 6 runs (40 atoms, 72 k-points, spin-polarised): from 58 s (bands at 1 k-point) to 8.5 min (bands at 320 k-points) on 16 vCPUs (AMD EPYC), summing to 25 min.", "BoltzTraP2, band interpolation and Boltzmann transport (40 atoms, 14 bands, 272 irreducible k-points): 6 s on 4 vCPUs (Intel Xeon).", "Together these used 6.6 vCPU-hours."]}}